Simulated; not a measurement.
{"formula": "K4La3BiS8", "space_group": "R-3m", "property": "refractive index and optical absorption", "method": {"name": "r²SCAN+rVV10 by independent particles, moved to HSE06's gap, without excitons, local fields, phonons or spin–orbit coupling", "program": "dft", "known_error": "In our tests on 54 crystals with direct gaps over 1.2 eV, it missed the refractive index measured below the gap by 3% on average, while Abbe numbers were about a quarter too high, and absorption near the edge was often only half the measured."}, "notes": ["If p, d or f levels of Bi form a band edge, spin–orbit coupling mixes them, which can brighten a weak or forbidden transition, though not one that parity forbids, and can shrink the spread between polarisations. r²SCAN+rVV10 misplaces the f levels of La, so the transitions from or to them are unreliable.", "The onsets share the error of HSE06's gap. In our tests on 56 compounds of Tl, Pb or Bi, HSE06 without spin–orbit coupling missed the measured gap by 0.5 eV on average, and was usually too wide.", "The remaining notes are on the crystal's structure and ground state.", "Without spin–orbit coupling, the gap in r²SCAN+rVV10 of a compound of Pb, Bi or Po can be far wider than the real one, as it is in PbTe and Bi₂Te₃.", "With spin–orbit coupling a gap in r²SCAN+rVV10 is usually too narrow, so it needn't be nearer the real one than the gap without."], "caution": "Some of these results are doubtful; see the notes after them.", "values": {"refractive_index_at_long_wavelengths": 2.27, "electronic_permittivity": 5.14, "refractive_index_at_589_nm": 2.4, "refractive_index_at_589_nm_by_polarisation": {"across c": 2.46, "along c": 2.27}, "birefringence_at_long_wavelengths": 0.15, "birefringence_at_589_nm": 0.191, "abbe_number": 13, "onset_of_direct_absorption_at_1_per_μm_eV": 3.76, "onset_above_band_gap_eV": 0.41, "onset_of_direct_absorption_at_10_per_μm_eV": 3.91, "direct_absorption_at_589_nm_per_μm": 0, "efficiency_of_an_ideal_solar_cell_0.5_μm_thick_by_direct_absorption_percent": 0.4}, "structure": {"cell": {"a": 8.464, "c": 21.81}, "sites": [["K", "3a", 0, 0, 0], ["K", "9e", 0.5, 0, 0], ["La", "9d", 0.5, 0, 0.5], ["Bi", "3b", 0, 0, 0.5], ["S", "6c", 0, 0, 0.2376], ["S", "18h", 0.1646, 0.8354, 0.5709]], "relaxed_in": "r²SCAN+rVV10", "starting_structure": "a calculated one from the Alexandria database"}, "ground_state": {"method": "r²SCAN+rVV10", "program": "dft", "energy_above_hull_meV_per_atom": 0, "magnetic_order": "none"}, "notes_on_the_results": {"notes": ["Every transition is moved up by 0.54 eV, which makes the least direct gap 3.67 eV, as in HSE06. The band gap in HSE06 is 3.35 eV, and without phonons nothing is absorbed between the two. The calculated cell is nearly 4 copies of a smaller one, whose bands it folds together, so the least direct gap here may be an indirect gap of that smaller cell.", "The transition across r²SCAN+rVV10's least direct gap, at Γ in this cell's folded zone, is weak: its Kane energy 2|p|²/m is 0.43 eV, as a mean over polarisations (0.61 across c and 0.06 along c). Several states lie at each end, and the Kane energy is summed over those at one end. The first transition at that point whose mean Kane energy is 1 eV or more lies 0.19 eV higher.", "Some polarisation reaches 1 per μm at 3.74 eV, and at 3.85 eV all of them do, a spread of 0.11 eV. By axis, it is first reached at 3.74 eV across c and 3.85 eV along c.", "Up to 11 eV, the mean ε₂, smoothed by 0.1 eV, has peaks of 9.6 at 4.6 eV, 9.1 at 5.2 eV and 6.7 at 7.3 eV.", "Spin–orbit coupling, which is left out, narrows the band gap by 0.41 eV, and may move the onsets by as much. A solar cell's efficiency could be far from this one."]}, "run_times": {"this_property": ["HSE06 single point with band energies (16 atoms, 3×3×3 k-mesh, bands at 4 k-points): 74 s on 16 vCPUs (Intel Xeon).", "r²SCAN+rVV10 single point with independent-particle optics (16 atoms, 50 k-points, 182 bands, k·p interpolation between the k-points): 2.7 min on 4 vCPUs (Intel Xeon).", "r²SCAN+rVV10 single point with independent-particle optics (16 atoms, 50 k-points, 1 k-point for the optics, 71 empty bands): 50 s on 4 vCPUs (Intel Xeon).", "Together these used 34 vCPU-minutes."]}}